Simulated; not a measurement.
{"formula": "CaIn2Sn2", "space_group": "Cmcm", "property": "band gap", "method": {"name": "HSE06, without phonons or spin–orbit coupling", "program": "dft", "known_error": "In our tests HSE06 closed several narrow gaps, of up to 0.3 eV, and an optical one of 0.75 eV. A zero can also be false where the real crystal has a lower symmetry."}, "notes": ["The remaining notes are on the crystal's structure and ground state.", "r²SCAN puts grey tin, the reference for Sn, about 0.1 eV per atom too far below white tin, the metal (against the real difference in Mehl et al., arXiv:2010.07168). So a metal's formation energy can be about 0.1 eV too high for each Sn atom, as our fit to measured intermetallics also finds, with a wide scatter. That changes its energy above the hull only where elemental Sn is a competing phase."], "values": {"band_gap_eV": 0.0, "band_gap_with_spin_orbit_eV": null}, "structure": {"cell": {"a": 4.662, "b": 24.852, "c": 4.575}, "sites": [["Ca", "4c", 0, 0.1494, 0.25], ["In", "4c", 0, 0.5481, 0.25], ["In", "4c", 0, 0.9533, 0.25], ["Sn", "4c", 0, 0.356, 0.25], ["Sn", "4c", 0, 0.7497, 0.25]], "relaxed_in": "r²SCAN", "starting_structure": "a calculated one from the Alexandria database"}, "ground_state": {"method": "r²SCAN", "program": "dft", "energy_above_hull_meV_per_atom": 101, "band_gap_eV": 0.0, "band_gap_with_spin_orbit_eV": 0.0, "magnetic_order": "none"}, "notes_on_the_results": {"notes": ["HSE06 with spin–orbit coupling wasn't run, since so plain a metal would have no gap with it either."]}, "run_times": {"this_property": ["HSE06 single point with band energies (10 atoms, 60 k-points, bands at 11 k-points): 36 s on 16 vCPUs (AMD EPYC)."]}}